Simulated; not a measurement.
{"fragment": "CH3N", "formula": "CH3N", "face": "CoSi₂(111)", "about": "Part of a network of reactions for the thermal atomic layer deposition of CoSi2 on itself. The slab was cut from the crystal at rev-vdW-DF2's lattice (a = 5.349 Å), and is 10.7 Å thick, with its lowest 50% of atoms held and Si outermost. In rev-vdW-DF2 it had the lowest surface energy of 18 endings of 9 low-index faces that aren't polar, each in its smallest cell, at chemical potentials midway between those of the film's equilibria with its two neighbouring solids. In rev-vdW-DF2's tests of this slab with Cl, CO and an adatom, a finer k-mesh than the energies' moved an energy of adsorption by up to 0.02 eV (1.6%), a wider cell (where the site was the same) by 0.01 eV (1.2%), and more held layers by 0.09 eV (7.5%), where the percentages are of those energies' mean size.", "method": "Plane-wave PAW DFT. rev-vdW-DF2 made the structures and vibrations, from starts that learned potentials proposed, and r²SCAN+rVV10, optB88-vdW and RPBE are single points on those structures. optB88-vdW is close kin to rev-vdW-DF2, so their agreement shows little, and RPBE has no dispersion, so it binds large fragments too weakly. A star marks what is adsorbed. Each fragment is alone in its cell on a clean face, where a film that grows is crowded and rough. Energies are electronic, with no zero-point energy unless they say so. The slab is Co36Si72, with its lowest 54 atoms held, in a cell of 1.12 nm² by 27.5 Å, with a dipole correction. Its k-mesh is 2×2 shifted for structures and 3×3 shifted for energies, which are extrapolated from a Gaussian smearing of 0.2 eV. Each energy had a search for lower electronic states. rev-vdW-DF2's also tested for a magnet, and the other methods have spin only where it found one. Free molecules and solids were relaxed in rev-vdW-DF2 too, in cells and meshes of their own, and each method has one cutoff for them and the slab. Atoms count as bonded within 1.22 times the sum of their covalent radii plus 0.1 Å, and hollows of different stacking aren't told apart. Wavenumbers are with the slab held still, so by the reduced mass the stretch of a bond to one of its atoms is too low, by up to about half where that atom is much the lighter.", "search": "The learned potential PET-MAD relaxed 40 starts, which were made by docking it at random sites. It then tried 16 changes to the lowest. Another learned potential relaxed 96 more starts. DFT relaxed 4 of the proposed structures.", "known_errors": ["Against 9 binding energies of H, O and small molecules on Ru, Rh and Ir, derived from measurements, the mean absolute error was 0.33 eV (29% of the mean size) in rev-vdW-DF2, 0.49 (43%) in r²SCAN+rVV10, 0.33 (29%) in optB88-vdW and 0.29 (25%) in RPBE. In rev-vdW-DF2, all of them were too strong. RPBE's error is mostly that of NH₃ and two alkanes, which it binds too weakly or not at all. In rev-vdW-DF2, 7 differences between them of over 0.2 eV (0.61 on average) were 25% off, and 100% had the right sign. So rev-vdW-DF2 missed our pass mark (0.2 eV and 25%, with differences under 50% off and 85% right in sign). Trends between faces are barely tested. No measured case had a halogen, a precursor or a large ligand, or was on Mo or a compound.", "A random 75 early fragments were searched again, about three times as hard and from another seed. In rev-vdW-DF2 that found a state over 0.1 eV lower (3% of a mean formation energy) in 6 of them, by at most 0.8 eV. The larger ones among them had had about 50 to 65 starts on PET-MAD, where later ones have 112."], "first_starts_that_became_something_else_on_PET-MAD": {"HCN* + 2 H*": 3}, "formation_energy_eV": {"reaction": "CH4(g) + NH3(g) → CH3N* + 2 H2(g)", "rev-vdW-DF2": 1.09, "r²SCAN+rVV10": 1.2, "optB88-vdW": 1.03, "RPBE": 1.76, "range": "0.73 eV, 57% of their mean size (0.17 eV without RPBE)", "signs": "agree"}, "in_rev-vdW-DF2": {"bonded": "N to 1 Co and 1 Si", "bonds_to_the_slab_Å": {"N5–Si(s)": [1.7], "N5–Co(s)": [1.87]}, "own_bonds_Å": {"C1–H2": 1.1, "C1–H3": 1.1, "C1–H4": 1.11, "C1–N5": 1.43}, "bader_charge_e": -1.02, "bader_charges_e": {"C1": 0.39, "H2": 0.02, "H3": 0.02, "H4": 0.02, "N5": -1.46}, "work_function_eV": {"clean": 5.15, "with_it": 4.72}, "d_band_centre_of_the_bonded_atoms_when_clean_eV": -1.26, "largest_move_of_a_slab_atom_Å": 0.23, "wavenumbers_cm-1": "43 112 164 242 401 511 1048 1091 1171 1383 1407 1422 2854 2915 2975", "poses_and_their_eV_above_it_on_the_structures_mesh": [["N to 1 Co and 1 Si", 0.0], ["N to 1 Co and 2 Si", 0.04]], "structure_Å": "C1 0.00 0.00 2.50; H2 -0.81 -0.33 3.17; H3 0.32 1.02 2.80; H4 0.87 -0.67 2.66; N5 -0.41 -0.02 1.13; Co(s) 0.45 0.48 -0.45; Si(s) -1.60 -0.70 0.13"}, "run_times": ["a search for a fragment's poses with the learned potential PET-MAD (113 atoms): 251 s on 16 vCPUs (AMD EPYC).", "relaxations with a learned potential, and not DFT (113 atoms): 12 s on one shared H100.", "rev-vdW-DF2 relaxation of a slab, 5 runs (108 to 113 atoms): 32 to 209 s each on 16 vCPUs (AMD EPYC).", "rev-vdW-DF2 single point on a slab, with a search for lower electronic states, 4 runs (108 to 113 atoms): 19 to 471 s each on 16 vCPUs (AMD EPYC).", "r²SCAN+rVV10 single point on a slab, with a search for lower electronic states, 2 runs (108 to 113 atoms): 115 to 241 s each on 16 vCPUs (AMD EPYC).", "optB88-vdW single point on a slab, with a search for lower electronic states, 2 runs (108 to 113 atoms): 45 to 76 s each on 16 vCPUs (AMD EPYC).", "RPBE single point on a slab, with a search for lower electronic states, 2 runs (108 to 113 atoms): 34 to 61 s each on 16 vCPUs (AMD EPYC).", "rev-vdW-DF2 force constants of an adsorbate by finite differences in the DFT code (113 atoms): 657 s on 16 vCPUs (AMD EPYC)."]}